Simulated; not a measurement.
{"formula": "ScHf3V8", "space_group": "Cm", "property": "orbital make-up of the electronic states", "method": {"name": "r²SCAN, with Löwdin's projections of the states", "program": "our DFT code", "known_error": "In our tests on 61 crystals, our DFT code and VASP agreed within 0.05 eV on a centre and 1 point on a share nine times in ten, but another choice of orbitals often changes a share by 10 to 60% of itself, and typically moves a centre by 0.1 eV, or by 0.3 for an early metal's d and 0.7 for a metal's p."}, "notes": ["Our DFT code projects the states on free atoms' orbitals, made orthogonal by Löwdin's method, and our own script averages over energy, so counts and shares are approximate.", "A shell's centre is the mean energy of the middle 80% of its filled states, over all its element's atoms, and its marks are the means around their 10% and 90% points. Its count includes its share of the bonds, so a formally empty shell has one too.", "Energies are from the Fermi level, and states are counted down to −17 eV. A shell may have gaps between its marks, so its centre is a mean and needn't be a level. Weight in a distant band can pull a mark far out, and the centre too.", "Densities of states are of both spins, and are converged to about 5%, except beside narrow peaks and in dips. Those at the Fermi level are averaged over about 0.1 eV, so beside a steep edge they take in its tail.", "The rest of the states lies in shells that aren't named, such as most elements' outer s, or in no orbital, as between the atoms. Most metals' empty p shells aren't projected on, so their neighbours' counts and shares take in part of that weight.", "The d shell of Sc is wide enough to take in part of the neighbours' states, so its weight in the filled states and at the Fermi level can be too high.", "These states are calculated without spin–orbit coupling, which would split Hf 5d.", "The remaining notes are on the crystal's structure and ground state.", "r²SCAN can give a metal moments that are too large, or that the real one lacks, and can choose the wrong order.", "r²SCAN's large moments on V made several metals' volumes over 5% too large in our tests."], "structure": {"cell": {"a": 9.26, "b": 5.246, "c": 8.419, "beta": 91.91}, "sites": [["Sc", "2a", 0, 0, 0], ["Hf", "2a", 0.0014, 0, 0.3788], ["Hf", "2a", 0.6568, 0, 0.8725], ["Hf", "2a", 0.6598, 0, 0.4988], ["V", "2a", 0.1632, 0, 0.6868], ["V", "2a", 0.3255, 0, 0.9385], ["V", "2a", 0.3264, 0, 0.4338], ["V", "2a", 0.5024, 0, 0.1908], ["V", "4b", 0.2546, 0.2713, 0.1919], ["V", "4b", 0.4156, 0.2531, 0.6839]], "relaxed_in": "r²SCAN", "starting_structure": "a calculated one from the Alexandria database"}, "values": {"filled_shells": {"Sc 3d": {"electrons_per_atom": 1.8, "centre_eV": -1.22, "lower_mark_eV": -3.0, "upper_mark_eV": -0.2}, "Hf 5d": {"electrons_per_atom": 3.1, "centre_eV": -1.42, "lower_mark_eV": -3.1, "upper_mark_eV": -0.3}, "V 3d": {"electrons_per_atom": 4.0, "centre_eV": -1.25, "lower_mark_eV": -2.7, "upper_mark_eV": -0.3}}, "states_at_the_fermi_level_per_eV_per_atom": 1.15, "mean_states_per_eV_per_atom_in_ranges_from_the_fermi_level": {"−1.5 to 0 eV": 1.74, "−0.3 to 0 eV": 1.23, "0 to 0.3 eV": 1.24, "0 to 1.5 eV": 0.89}, "shares_at_the_fermi_level_percent": {"V 3d": 55, "Hf 5d": 23, "Sc 3d": 8, "the rest": 14}, "states_at_the_fermi_level_per_eV_per_atom_of_its_element": {"Sc 3d": 1.09, "Hf 5d": 1.07, "V 3d": 0.95}}, "ground_state": {"method": "r²SCAN", "program": "our DFT code", "energy_above_hull_meV_per_atom": 66, "magnetic_order": "antiferromagnetic"}, "notes_on_the_results": {"notes": ["Within 1.5 eV of the Fermi level the density of states, per eV and atom and averaged over about 0.1 eV, is highest (2.36) at −1.10 eV. It stays above half of that from −1.53 to −0.08 eV, which reaches beyond those 1.5 eV. Within 1.5 eV of the Fermi level it is lowest (0.56) at +1.00 eV.", "The remaining notes are on the crystal's structure and ground state.", "The crystal's relaxation began in space group P3m1 with 12 atoms in the primitive cell, and didn't keep that symmetry."]}, "run_times": {"this_property": ["Our DFT code, r²SCAN single point with density of states (24 atoms, 140 k-points, 728-point k-mesh for the density of states, spin-polarised): 11 min on 16 vCPUs (AMD EPYC)."]}}